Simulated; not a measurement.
{"subject": "Diffusion of Ag in place of Si, with one Si vacancy, along the Σ5 (310)[001] symmetric tilt boundary of NiSi2 (fluorite)", "series": ["Vacancies, alone or with a guest, diffusing along the Σ5 (310)[001] symmetric tilt boundary of NiSi2 (fluorite), in which the moving element changes", "Diffusion of Ag in place of Si, with one Si vacancy, along grain boundaries of NiSi2 (fluorite), in which the boundary changes"], "method": "Plane-wave PAW r²SCAN, at a cutoff of 480 eV, with no spin–orbit coupling, zero-point energy, tunnelling or entropy. The periodic cell has 168 sites and one defect, 10.1 Å from its images. Its size is fixed, as are the atoms at its second boundary, 12.3 Å away. The perfect crystal's cell has 96 sites, and meshes that are about as dense. The perfect crystal's lowest form was also relaxed in r²SCAN in a cell of 324 sites. That changes its lowest energy by -0.11 eV in r²SCAN, and the segregation energies count from there. PBEsol and RPBE take r²SCAN's change. The perfect crystal's barriers are still the smaller cell's. A learned potential proposed the defect's forms and the hops between them, some of several atoms at once, within about 4.5 Å of the boundary. An optimiser of ours then relaxed on r²SCAN's forces the forms that might be lowest, and the forms and saddles of the lowest routes, aiming at 0.03 eV/Å, on 4 k-points and with a Gaussian smearing of 0.25 eV. Those runs had no spin. It passed by those of the host's hops that the potential, corrected by the case's DFT results, put about 0.3 eV or more under their route's top. Hops in which atoms pass from site to site in a ring round the cell, or that take an antisite about half its width from the rest of the defect, were left out. Each relaxed hop was traced from end to end, in steps that move no atom by more than about 1 Å, so a short one may have no points but its ends and its top. No frequencies were calculated. Each energy is a single point on 28 k-points, with a search for lower electronic states, extrapolated from a smearing of 0.15 eV. There the program solves a few k-points and interpolates to the rest, and the search's trials take a coarser mesh. The other methods are such single points on r²SCAN's deciding structures, on 28 k-points, scaled to their own volume of NiSi2: PBEsol (360 eV, lengths × 1.0007) and RPBE (360 eV, lengths × 1.0174). Lengths, charges and moments are r²SCAN's. A route is a chain of hops that carries Ag on without end, at least partly along the named direction, and its migration barrier is its highest point over that defect's lowest form. A guest and its vacancy or extra atom travel together, within about half the cell's width, so routes on which they part are left out. Of the host's atoms only Si was sent from site to site, so forms and routes with antisites weren't sought, though any that turned up count. They could raise or lower the barrier. Each migration barrier counts from the lowest state in its own cell, so where the boundary binds the mover it can have a higher one than the crystal and still carry more.", "known_errors": "In random cases without a gap, a second search, twice as hard and on another potential, changed the easiest direction's value by 0.03 eV on average (2% of the mean value), and by over 0.1 eV in 4 of 32, and the other direction's by 0.02 eV on average (1% of the mean value), and by over 0.1 eV in 3 of 32. In tests, mostly of metals' grain boundaries, a new search in a cell of about twice the area changed the easiest direction's value by 0.15 eV on average (8% of the mean value), and by over 0.1 eV in 7 of 12, and the other direction's by 0.13 eV on average (6% of the mean value), and by over 0.1 eV in 3 of 11. One ordered boundary or interface at 0 K isn't a real one, which is more disordered and has many routes. ", "lab_check": "Too few measurements could be compared to pass or fail our migration barriers in conducting compounds. The mean error of r²SCAN was 1.56 eV for 3 loosely measured activation energies of guests in films of TiN (205% of their size, with all of ours too high). Such measurements disagree widely, and a film may have open gaps between its grains.", "clean_boundary": {"method": "r²SCAN", "crystal": "fluorite", "sigma": 5, "disorientation_deg": 36.87, "energy_J_m2": 0.841, "excess_volume_A": 0.36, "roomiest_hole_radius_A": 2.58, "roomiest_hole_radius_in_the_bulk_A": 2.33, "repeat_in_coincidence_cells": 1, "found_by": "A search of 4,698 trials on interatomic potentials, ranked by the learned PET-MAD, varied the grains' slide, the boundary's number of atoms and its repeat, at the crystal's composition. r²SCAN relaxed the lowest candidates, and this is the lowest of those that ended soundly, or the simplest that ties with it."}, "doubts": ["At the boundary a lone Si vacancy's lowest form has antisites in r²SCAN. Those weren't sought systematically beside the guest, so the pair may be only metastable, and its values don't compare with that vacancy's."], "in_the_perfect_crystal": [{"defect": "Ag in place of Si, with one Si vacancy", "searched": {"PET-MAD": {"starts": 105, "forms": 9, "paths": 12}, "r²SCAN": {"forms": 5, "paths": 2}}, "forms": [{"form": "A", "Ag": {"neighbours_A": {"Ni": [2.53, 2.53, 2.53, 2.53], "Si": [2.65, 2.66, 2.66, 2.66, 2.66, 2.66]}, "next_atom_beyond_those_A": 3.83, "Voronoi_volume_A3": 14.9, "from_the_nearest_Si_site_A": 0.01, "Bader_charge_e": -0.15}, "emptiest_Si_site_before_it_was_emptied": {"neighbours_A": {"Ni": [2.33, 2.33, 2.33, 2.33], "Si": [2.69, 2.69, 2.69, 2.69, 2.69, 2.69]}, "next_atom_beyond_those_A": 3.81, "Voronoi_volume_A3": 14.0}, "nearest_atom_to_that_site_now_A": 2.42, "Ag_to_that_A": 6.59, "over_the_lowest_form_eV": {"r²SCAN": 0.0}}, {"form": "B", "Ag": {"neighbours_A": {"Ni": [2.53, 2.53, 2.53, 2.53], "Si": [2.66, 2.66, 2.67, 2.67, 2.67, 2.67]}, "next_atom_beyond_those_A": 3.82, "Voronoi_volume_A3": 15.0, "from_the_nearest_Si_site_A": 0.01, "Bader_charge_e": -0.15}, "emptiest_Si_site_before_it_was_emptied": {"neighbours_A": {"Ni": [2.33, 2.33, 2.33, 2.33], "Si": [2.69, 2.69, 2.69, 2.69, 2.69, 2.69]}, "next_atom_beyond_those_A": 3.81, "Voronoi_volume_A3": 14.0}, "nearest_atom_to_that_site_now_A": 2.42, "Ag_to_that_A": 4.66, "over_the_lowest_form_eV": {"r²SCAN": 0.01}}, {"form": "C", "Ag": {"neighbours_A": {"Ni": [2.52, 2.52, 2.52, 2.52], "Si": [2.66, 2.66, 2.66, 2.67, 2.67, 2.67]}, "next_atom_beyond_those_A": 3.82, "Voronoi_volume_A3": 15.0, "from_the_nearest_Si_site_A": 0.01, "Bader_charge_e": -0.15}, "emptiest_Si_site_before_it_was_emptied": {"neighbours_A": {"Ni": [2.33, 2.33, 2.33, 2.33], "Si": [2.69, 2.69, 2.69, 2.69, 2.69, 2.69]}, "next_atom_beyond_those_A": 3.81, "Voronoi_volume_A3": 14.0}, "nearest_atom_to_that_site_now_A": 2.42, "Ag_to_that_A": 6.02, "over_the_lowest_form_eV": {"r²SCAN": 0.08}}, {"form": "D", "Ag": {"neighbours_A": {"Ni": [2.51, 2.52, 2.53, 2.53], "Si": [2.64, 2.67, 2.67, 2.67, 2.67, 2.69]}, "next_atom_beyond_those_A": 3.81, "Voronoi_volume_A3": 15.0, "from_the_nearest_Si_site_A": 0.02, "Bader_charge_e": -0.14}, "emptiest_Si_site_before_it_was_emptied": {"neighbours_A": {"Ni": [2.33, 2.33, 2.33, 2.33], "Si": [2.69, 2.69, 2.69, 2.69, 2.69, 2.69]}, "next_atom_beyond_those_A": 3.81, "Voronoi_volume_A3": 14.0}, "nearest_atom_to_that_site_now_A": 2.35, "Ag_to_that_A": 3.81, "over_the_lowest_form_eV": {"r²SCAN": 0.24}}, {"form": "E", "Ag": {"neighbours_A": {"Ni": [2.52, 2.52, 2.55, 2.56], "Si": [2.65, 2.65, 2.65, 2.65, 2.8]}, "next_atom_beyond_those_A": 3.68, "Voronoi_volume_A3": 16.8, "from_the_nearest_Si_site_A": 0.1, "Bader_charge_e": -0.09}, "emptiest_Si_site_before_it_was_emptied": {"neighbours_A": {"Ni": [2.33, 2.33, 2.33, 2.33], "Si": [2.69, 2.69, 2.69, 2.69, 2.69, 2.69]}, "next_atom_beyond_those_A": 3.81, "Voronoi_volume_A3": 14.0}, "nearest_atom_to_that_site_now_A": 2.42, "Ag_to_that_A": 2.59, "over_the_lowest_form_eV": {"r²SCAN": 0.39}}], "main_hops": [{"hop": 1, "between_forms": ["E", "E"], "atoms_that_move_A": [["Ag", 2.49]], "Ag_at_the_top": {"neighbours_A": {"Ni": [2.38, 2.38]}, "next_atom_beyond_those_A": 2.72, "Voronoi_volume_A3": 18.3, "Bader_charge_e": 0.08}, "top_over_its_two_ends_eV": {"r²SCAN": [0.82, 0.82]}, "top_over_the_lowest_form_eV": {"r²SCAN": 1.21}}, {"hop": 2, "between_forms": ["D", "E"], "atoms_that_move_A": [["Si", 2.55]], "Si_at_the_top": {"neighbours_A": {"Ni": [2.13, 2.16]}, "next_atom_beyond_those_A": 2.64, "Voronoi_volume_A3": 17.6, "Bader_charge_e": 0.65}, "top_over_its_two_ends_eV": {"r²SCAN": [1.13, 0.99]}, "top_over_the_lowest_form_eV": {"r²SCAN": 1.37}}], "lowest_route_in_any_direction": {"hops_in_a_repeat": 10, "repeat_A": 5.38, "highest_hop": 2, "migration_barrier_eV": {"r²SCAN": 1.37, "PBEsol": 1.28, "RPBE": 1.18}}}], "at_the_boundary": [{"defect": "Ag in place of Si, with one Si vacancy", "searched": {"PET-MAD": {"starts": 657, "forms": 375, "paths": 803}, "r²SCAN": {"forms": 41, "paths": 29, "further_tops_looked_at": 61}}, "forms": [{"form": "A", "Ag": {"height_A": 1.1, "neighbours_A": {"Si": [2.55, 2.57, 2.79, 3.01, 3.06, 3.2, 3.28], "Ni": [2.65, 2.72, 2.84, 3.15]}, "next_atom_beyond_those_A": 3.65, "Voronoi_volume_A3": 19.1, "from_the_nearest_Si_site_A": 0.87, "Bader_charge_e": 0.01}, "emptiest_Si_site_before_it_was_emptied": {"height_A": 0.09, "neighbours_A": {"Ni": [2.19], "Si": [2.37, 2.38, 2.41, 2.48]}, "next_atom_beyond_those_A": 3.05, "Voronoi_volume_A3": 16.1}, "nearest_atom_to_that_site_now_A": 1.54, "Ag_to_that_A": 1.54, "over_the_lowest_form_eV": {"r²SCAN": 0.0}}, {"form": "B", "Ag": {"height_A": 0.89, "neighbours_A": {"Ni": [2.51, 2.62, 2.7], "Si": [2.56, 2.61, 2.63, 2.81, 2.85, 2.87]}, "next_atom_beyond_those_A": 3.47, "Voronoi_volume_A3": 18.1, "from_the_nearest_Si_site_A": 0.36, "Bader_charge_e": -0.07}, "emptiest_Si_site_before_it_was_emptied": {"height_A": 1.82, "neighbours_A": {"Ni": [2.25, 2.34, 2.35], "Si": [2.48, 2.61, 2.64, 2.67, 2.74, 2.78]}, "next_atom_beyond_those_A": 3.3, "Voronoi_volume_A3": 14.9}, "nearest_atom_to_that_site_now_A": 2.33, "Ag_to_that_A": 3.0, "host_atoms_well_off_their_sites": 1, "over_the_lowest_form_eV": {"r²SCAN": 0.0}}, {"form": "C", "Ag": {"height_A": 1.88, "neighbours_A": {"Si": [2.39, 2.5, 2.55, 2.71, 2.84, 3.01], "Ni": [2.49, 2.61, 2.66]}, "next_atom_beyond_those_A": 3.12, "Voronoi_volume_A3": 15.8, "from_the_nearest_Si_site_A": 0.46, "Bader_charge_e": -0.24}, "emptiest_Si_site_before_it_was_emptied": {"height_A": 0.09, "neighbours_A": {"Ni": [2.19], "Si": [2.37, 2.38, 2.41, 2.48]}, "next_atom_beyond_those_A": 3.05, "Voronoi_volume_A3": 16.1}, "nearest_atom_to_that_site_now_A": 2.05, "Ag_to_that_A": 4.44, "over_the_lowest_form_eV": {"r²SCAN": 0.67}}, {"form": "D", "Ag": {"height_A": 2.46, "neighbours_A": {"Ni": [2.55, 2.59, 2.64, 2.67], "Si": [2.59, 2.76, 2.8, 2.94, 3.06]}, "next_atom_beyond_those_A": 3.46, "Voronoi_volume_A3": 18.8, "from_the_nearest_Si_site_A": 0.18, "Bader_charge_e": -0.01}, "emptiest_Si_site_before_it_was_emptied": {"height_A": 2.14, "neighbours_A": {"Ni": [2.26, 2.27, 2.28], "Si": [2.37, 2.61, 2.66, 2.66, 2.72, 2.73]}, "next_atom_beyond_those_A": 3.46, "Voronoi_volume_A3": 14.0}, "nearest_atom_to_that_site_now_A": 2.21, "Ag_to_that_A": 2.64, "over_the_lowest_form_eV": {"r²SCAN": 0.71}}, {"form": "E", "Ag": {"height_A": 0.24, "neighbours_A": {"Ni": [2.74, 2.78, 2.84, 3.07], "Si": [2.76, 2.82, 2.85, 3.04, 3.06]}, "next_atom_beyond_those_A": 3.43, "Voronoi_volume_A3": 22.2, "from_the_nearest_Si_site_A": 1.37, "Bader_charge_e": 0.13}, "emptiest_Si_site_before_it_was_emptied": {"height_A": 1.84, "neighbours_A": {"Ni": [2.33, 2.33, 2.34], "Si": [2.38, 2.61, 2.62, 2.69, 2.78]}, "next_atom_beyond_those_A": 3.02, "Voronoi_volume_A3": 15.1}, "nearest_atom_to_that_site_now_A": 1.95, "Ag_to_that_A": 1.95, "host_atoms_well_off_their_sites": 2, "over_the_lowest_form_eV": {"r²SCAN": 1.11}}, {"form": "F", "Ag": {"height_A": 1.91, "neighbours_A": {"Si": [2.4, 2.51, 2.64, 2.71, 3.0], "Ni": [2.49, 2.6, 2.7, 3.1]}, "next_atom_beyond_those_A": 3.47, "Voronoi_volume_A3": 17.8, "from_the_nearest_Si_site_A": 0.39, "Bader_charge_e": -0.19}, "emptiest_Si_site_before_it_was_emptied": {"height_A": 2.63, "neighbours_A": {"Ni": [2.38, 2.39, 2.42, 2.43], "Si": [2.63, 2.71, 2.72, 2.76, 2.83]}, "next_atom_beyond_those_A": 3.25, "Voronoi_volume_A3": 15.8}, "nearest_atom_to_that_site_now_A": 2.49, "Ag_to_that_A": 2.79, "over_the_lowest_form_eV": {"r²SCAN": 1.2}}], "main_hops": [{"hop": 1, "between_forms": ["one that isn't listed", "one that isn't listed"], "atoms_that_move_A": [["Ag", 3.03]], "Ag_at_the_top": {"height_A": 0.17, "neighbours_A": {"Si": [2.4, 2.44], "Ni": [2.44]}, "next_atom_beyond_those_A": 2.73, "Voronoi_volume_A3": 18.6, "Bader_charge_e": -0.09}, "top_over_the_lowest_form_eV": {"r²SCAN": 1.42}}, {"hop": 2, "between_forms": ["one that isn't listed", "one that isn't listed"], "atoms_that_move_A": [["Si", 2.14]], "Si_at_the_top": {"height_A": 0.77, "neighbours_A": {"Si": [2.42, 2.44, 2.63], "Ni": [2.55, 2.82, 2.83]}, "next_atom_beyond_those_A": 3.09, "Voronoi_volume_A3": 18.3, "Bader_charge_e": 0.13}, "top_over_the_lowest_form_eV": {"r²SCAN": 1.45}}, {"hop": 3, "between_forms": ["A", "E"], "atoms_that_move_A": [["Si", 3.48], ["Ag", 1.29], ["Ni", 1.24]], "Ag_at_the_top": {"height_A": 1.65, "neighbours_A": {"Si": [2.41, 2.6, 2.65, 2.68, 2.84, 3.11], "Ni": [2.55, 2.56, 2.57]}, "next_atom_beyond_those_A": 3.59, "Voronoi_volume_A3": 16.6, "Bader_charge_e": -0.2}, "top_over_its_two_ends_eV": {"r²SCAN": [1.5, 0.39]}, "top_over_the_lowest_form_eV": {"r²SCAN": 1.5}}, {"hop": 4, "between_forms": ["F", "D"], "atoms_that_move_A": [["Ag", 2.7]], "Ag_at_the_top": {"height_A": 2.5, "neighbours_A": {"Ni": [2.4, 2.4]}, "next_atom_beyond_those_A": 2.7, "Voronoi_volume_A3": 19.2, "Bader_charge_e": 0.05}, "top_over_its_two_ends_eV": {"r²SCAN": [0.45, 0.93]}, "top_over_the_lowest_form_eV": {"r²SCAN": 1.65}}, {"hop": 5, "between_forms": ["C", "F"], "atoms_that_move_A": [["Si", 3.06]], "Si_at_the_top": {"height_A": 0.54, "neighbours_A": {"Ni": [2.18, 2.64], "Si": [2.29, 2.5, 2.72]}, "next_atom_beyond_those_A": 3.0, "Voronoi_volume_A3": 17.9, "Bader_charge_e": 0.23}, "top_over_its_two_ends_eV": {"r²SCAN": [1.0, 0.48]}, "top_over_the_lowest_form_eV": {"r²SCAN": 1.68}}], "lowest_route_along_[001]": {"hops_in_a_repeat": 22, "repeat_A": {"[001]": 5.39, "[1-30]": 0.0}, "highest_hop": 3, "migration_barrier_eV": {"r²SCAN": 1.5, "PBEsol": 1.45, "RPBE": 1.3}}, "lowest_route_along_[1-30]": {"hops_in_a_repeat": 17, "repeat_A": {"[001]": 0.0, "[1-30]": 8.52}, "highest_hop": 5, "migration_barrier_eV": {"r²SCAN": 1.68, "PBEsol": 1.69, "RPBE": 1.46}}}], "result": {"in the perfect crystal": {"migration_barrier_eV": {"r²SCAN": 1.37, "PBEsol": 1.28, "RPBE": 1.18}}, "along [001]": {"migration_barrier_eV": {"r²SCAN": 1.5, "PBEsol": 1.45, "RPBE": 1.3}}, "along [1-30]": {"migration_barrier_eV": {"r²SCAN": 1.68, "PBEsol": 1.69, "RPBE": 1.46}}, "easiest_top_over_the_lowest_state_in_the_perfect_crystal_eV": {"r²SCAN": 1.85, "PBEsol": 1.58, "RPBE": 1.28}, "easiest_direction_less_the_perfect_crystal_eV": {"r²SCAN": 0.13, "PBEsol": 0.17, "RPBE": 0.12}, "with_the_segregation_energy_counted": {"about": "That difference plus the segregation energy is the change in the activation energy of the flux that this defect carries, while it's dilute and in equilibrium with the perfect crystal. A strongly bound one soon fills its sites, and then gains less. Another defect may carry more."}, "log10_rates": {"about": "The common logarithm of (kT/h) exp(−E/kT), per second, with that migration barrier as E. The prefactor is assumed, and entropies and correlation are left out, so it may be off by a few powers of ten. It's for a defect that is already there.", "at_100_C": {"easiest direction": {"r²SCAN": -7.4, "PBEsol": -6.7, "RPBE": -4.7, "spread": 2.7}, "perfect crystal": {"r²SCAN": -5.6, "PBEsol": -4.4, "RPBE": -3.0, "spread": 2.6}}, "at_400_C": {"easiest direction": {"r²SCAN": 1.9, "PBEsol": 2.3, "RPBE": 3.4, "spread": 1.5}, "perfect crystal": {"r²SCAN": 2.9, "PBEsol": 3.6, "RPBE": 4.3, "spread": 1.4}}}}, "structures": {"of": "Ag in place of Si, with one Si vacancy, at the boundary, relaxed in r²SCAN", "cell_A": [[5.3861, 8.5162, 0.0], [-5.3861, 8.5162, 0.0], [0.0, 0.0, 24.5604]], "boundary_at_z_A": 12.28, "symbols": "Ni Ni Ni Ni Ni Ni Ni Ni Ni Ni Si Si Si Si Si Si Si Si Si Si Si Si Si Si Si Si Ni Ni Ni Ni Ni Ni Ni Ni Ni Ni Ni Ni Ni Ni Ni Ni Ni Ni Ni Ni Ni Ni Ni Ni Ni Ni Ni Ni Ni Ni Ni Ni Ni Ni Ni Ni Ni Ni Ni Ni Ni Ni Ni Ni Ni Ni Si Si Si Si Si Si Si Si Si Si Si Si Si Si Si Si Si Si Si Si Si Si Si Si Si Si Si Si Si Si Si Si Si Si Si Si Si Si Si Si Si Si Si Si Si Si Si Si Si Si Si Si Si Si Si Si Si Si Si Si Si Si Si Si Si Si Si Si Si Si Si Si Si Si Si Si Si Si Si Si Si Si Si Si Si Si Si Si Si Si Si Si Si Si Ag", "lowest_form_A": [[2.83, 5.17, 0.98], [0.07, 2.16, 1.95], [5.24, 6.17, 22.59], [2.83, 0.36, 23.68], [1.24, 7.05, 24.38], [2.83, 13.69, 0.98], [0.07, 10.68, 1.95], [5.24, 14.68, 22.59], [2.83, 8.87, 23.68], [1.24, 15.56, 24.38], [1.49, 0.48, 1.1], [3.96, 0.62, 1.16], [1.39, 1.93, 22.72], [4.0, 2.03, 22.74], [3.91, 4.52, 23.6], [1.41, 4.79, 23.68], [4.14, 7.03, 24.36], [0.13, 2.95, 24.47], [1.49, 9.0, 1.1], [3.96, 9.14, 1.16], [1.39, 10.44, 22.72], [4.0, 10.54, 22.74], [3.91, 13.04, 23.6], [1.41, 13.3, 23.68], [4.14, 15.54, 24.36], [0.13, 11.46, 24.47], [2.79, 8.31, 3.02], [0.09, 5.71, 3.66], [2.79, 3.2, 4.51], [0.11, 0.61, 5.46], [2.77, 6.56, 6.27], [0.11, 4.02, 7.02], [2.83, 1.44, 7.94], [0.05, 7.41, 8.77], [2.77, 4.78, 9.6], [0.18, 2.31, 10.36], [2.51, 8.21, 11.42], [3.99, 1.57, 12.06], [2.59, 3.4, 13.28], [5.28, 6.39, 14.19], [2.59, 0.21, 15.27], [5.3, 2.81, 15.94], [2.62, 5.32, 16.76], [5.28, 7.9, 17.68], [2.62, 1.97, 18.53], [5.3, 4.51, 19.27], [2.58, 7.09, 20.19], [5.34, 1.13, 21.04], [2.61, 3.7, 21.84], [2.78, 16.83, 3.02], [0.09, 14.23, 3.66], [2.79, 11.72, 4.51], [0.11, 9.13, 5.43], [2.78, 15.07, 6.26], [0.1, 12.53, 7.01], [2.81, 9.95, 7.93], [0.1, 15.89, 8.8], [2.83, 13.31, 9.54], [0.2, 10.91, 10.37], [2.64, 16.64, 11.4], [4.0, 10.06, 12.06], [2.53, 11.95, 13.27], [5.31, 14.88, 14.23], [2.6, 8.74, 15.26], [5.3, 11.32, 15.91], [2.59, 13.83, 16.76], [5.28, 16.42, 17.69], [2.62, 10.48, 18.53], [5.3, 13.02, 19.25], [2.58, 15.61, 20.19], [5.34, 9.64, 21.04], [2.61, 12.22, 21.83], [1.44, 6.65, 2.04], [4.09, 6.66, 2.14], [4.1, 3.99, 2.64], [1.48, 4.0, 2.64], [1.42, 1.5, 3.7], [4.15, 1.5, 3.72], [1.42, 7.41, 4.59], [4.15, 7.43, 4.64], [1.45, 4.87, 5.33], [4.12, 4.88, 5.36], [4.13, 2.32, 6.22], [1.48, 2.31, 6.23], [4.14, 8.24, 7.17], [1.44, 8.27, 7.12], [4.13, 5.69, 7.97], [1.45, 5.7, 7.96], [1.46, 3.14, 8.72], [4.17, 3.17, 8.75], [1.44, 0.55, 9.61], [4.12, 0.65, 9.82], [1.44, 6.5, 10.46], [1.46, 4.0, 11.32], [1.49, 1.54, 12.03], [4.02, 3.8, 11.38], [3.9, 8.05, 13.32], [1.37, 7.97, 13.42], [3.96, 1.88, 14.31], [1.27, 1.86, 14.37], [1.3, 4.54, 14.91], [3.95, 4.55, 14.88], [3.95, 7.02, 15.92], [1.25, 7.02, 15.97], [3.97, 1.11, 16.85], [1.24, 1.09, 16.88], [3.95, 3.65, 17.59], [1.27, 3.65, 17.58], [1.27, 6.21, 18.47], [3.93, 6.2, 18.47], [1.26, 0.25, 19.36], [3.96, 0.26, 19.38], [1.26, 2.84, 20.18], [3.98, 2.83, 20.19], [3.94, 5.37, 20.96], [1.24, 5.36, 20.98], [3.97, 7.95, 21.87], [1.31, 7.91, 22.08], [1.44, 15.16, 2.04], [4.09, 15.17, 2.14], [4.1, 12.51, 2.64], [1.48, 12.51, 2.65], [1.42, 10.02, 3.69], [4.15, 10.01, 3.73], [1.41, 15.93, 4.59], [4.16, 15.95, 4.63], [1.44, 13.39, 5.34], [4.13, 13.39, 5.34], [4.12, 10.83, 6.23], [1.47, 10.84, 6.22], [4.13, 16.78, 7.1], [1.45, 16.77, 7.14], [4.14, 14.2, 7.91], [1.43, 14.2, 7.94], [1.47, 11.68, 8.72], [4.17, 11.64, 8.75], [1.43, 9.1, 9.61], [4.09, 9.05, 9.84], [4.04, 15.09, 10.42], [1.44, 14.98, 10.48], [1.35, 12.72, 11.39], [3.97, 12.27, 11.37], [1.47, 10.13, 12.04], [5.28, 14.08, 12.19], [3.93, 16.6, 13.38], [1.42, 16.41, 13.38], [3.94, 10.41, 14.28], [1.26, 10.4, 14.39], [1.25, 13.08, 14.87], [3.91, 13.05, 14.92], [3.96, 15.54, 15.95], [1.23, 15.52, 15.95], [3.97, 9.63, 16.83], [1.24, 9.61, 16.89], [3.94, 12.17, 17.58], [1.26, 12.16, 17.6], [1.27, 14.73, 18.47], [3.92, 14.72, 18.47], [1.26, 8.77, 19.37], [3.96, 8.77, 19.38], [1.27, 11.36, 20.18], [3.98, 11.34, 20.18], [3.94, 13.88, 20.96], [1.25, 13.88, 20.99], [3.97, 16.46, 21.87], [1.31, 16.43, 22.08], [4.36, 6.32, 11.18]], "top_of_the_easiest_route_A": [[2.83, 5.17, 0.98], [0.07, 2.16, 1.95], [5.24, 6.17, 22.59], [2.83, 0.36, 23.68], [1.24, 7.05, 24.38], [2.83, 13.69, 0.98], [0.07, 10.68, 1.95], [5.24, 14.68, 22.59], [2.83, 8.87, 23.68], [1.24, 15.56, 24.38], [1.49, 0.48, 1.1], [3.96, 0.62, 1.16], [1.39, 1.93, 22.72], [4.0, 2.03, 22.74], [3.91, 4.52, 23.6], [1.41, 4.79, 23.68], [4.14, 7.03, 24.36], [0.13, 2.95, 24.47], [1.49, 9.0, 1.1], [3.96, 9.14, 1.16], [1.39, 10.44, 22.72], [4.0, 10.54, 22.74], [3.91, 13.04, 23.6], [1.41, 13.3, 23.68], [4.14, 15.54, 24.36], [0.13, 11.46, 24.47], [2.78, 8.32, 3.01], [0.09, 5.7, 3.65], [2.78, 3.22, 4.52], [0.1, 0.63, 5.41], [2.76, 6.58, 6.23], [0.07, 4.02, 7.03], [2.8, 1.44, 7.91], [0.06, 7.44, 8.79], [2.67, 4.82, 9.44], [0.14, 2.3, 10.41], [2.56, 8.36, 11.5], [4.11, 1.39, 12.09], [2.58, 3.41, 13.36], [5.31, 6.2, 14.29], [2.52, 0.21, 15.22], [5.32, 2.73, 15.95], [2.61, 5.3, 16.8], [5.29, 7.9, 17.71], [2.63, 1.94, 18.53], [5.3, 4.5, 19.27], [2.57, 7.09, 20.2], [5.34, 1.13, 21.05], [2.62, 3.7, 21.83], [2.79, 16.83, 3.03], [0.09, 14.24, 3.65], [2.79, 11.72, 4.49], [0.1, 9.14, 5.43], [2.8, 15.06, 6.25], [0.11, 12.54, 6.98], [2.82, 9.97, 7.92], [0.14, 15.93, 8.65], [2.79, 13.32, 9.59], [0.16, 10.87, 10.29], [2.59, 16.61, 11.39], [5.05, 9.55, 12.57], [2.66, 11.88, 13.32], [5.31, 14.89, 14.23], [2.64, 8.69, 15.33], [5.3, 11.34, 15.96], [2.62, 13.84, 16.8], [5.26, 16.4, 17.7], [2.63, 10.48, 18.55], [5.31, 13.01, 19.29], [2.58, 15.6, 20.21], [5.35, 9.64, 21.05], [2.61, 12.22, 21.84], [1.44, 6.64, 2.03], [4.09, 6.66, 2.14], [4.1, 3.99, 2.64], [1.48, 3.99, 2.64], [1.42, 1.51, 3.69], [4.14, 1.51, 3.73], [1.4, 7.42, 4.57], [4.15, 7.44, 4.61], [1.43, 4.88, 5.34], [4.12, 4.89, 5.35], [4.12, 2.33, 6.23], [1.45, 2.33, 6.22], [4.13, 8.27, 7.1], [1.44, 8.28, 7.12], [4.13, 5.7, 7.91], [1.38, 5.74, 7.89], [1.42, 3.12, 8.73], [4.12, 3.19, 8.75], [1.42, 0.55, 9.59], [4.08, 0.65, 9.79], [1.49, 6.57, 10.46], [1.63, 4.06, 11.3], [1.78, 1.72, 11.91], [5.2, 5.17, 12.3], [3.88, 7.84, 13.43], [1.42, 7.95, 13.47], [3.95, 1.87, 14.28], [1.15, 1.85, 14.29], [1.28, 4.53, 14.93], [3.93, 4.44, 14.98], [3.99, 6.98, 15.98], [1.24, 7.0, 16.0], [3.94, 1.06, 16.82], [1.23, 1.1, 16.86], [3.96, 3.62, 17.6], [1.27, 3.63, 17.61], [1.26, 6.2, 18.49], [3.93, 6.2, 18.5], [1.27, 0.25, 19.38], [3.96, 0.25, 19.39], [1.27, 2.83, 20.19], [3.98, 2.82, 20.18], [3.94, 5.36, 20.96], [1.25, 5.36, 21.0], [3.97, 7.94, 21.88], [1.31, 7.91, 22.09], [1.44, 15.16, 2.03], [4.09, 15.18, 2.14], [4.1, 12.5, 2.63], [1.47, 12.51, 2.64], [1.42, 10.02, 3.69], [4.14, 10.02, 3.71], [1.42, 15.93, 4.59], [4.16, 15.95, 4.62], [1.45, 13.39, 5.32], [4.13, 13.38, 5.32], [4.12, 10.84, 6.21], [1.47, 10.84, 6.21], [4.13, 16.8, 7.11], [1.47, 16.79, 7.06], [4.13, 14.21, 7.95], [1.44, 14.2, 7.92], [1.44, 11.68, 8.7], [4.16, 11.64, 8.8], [1.47, 9.12, 9.62], [4.12, 9.08, 9.79], [4.02, 15.1, 10.44], [1.35, 14.96, 10.5], [1.53, 12.43, 11.35], [4.07, 12.25, 11.47], [1.06, 10.01, 12.14], [5.37, 14.14, 12.16], [3.84, 16.52, 13.36], [1.24, 16.39, 13.33], [3.96, 10.35, 14.35], [1.37, 10.37, 14.44], [1.32, 13.0, 14.97], [3.94, 13.05, 14.93], [3.93, 15.56, 15.93], [1.24, 15.52, 15.98], [3.99, 9.63, 16.87], [1.25, 9.57, 16.92], [3.95, 12.17, 17.62], [1.28, 12.15, 17.61], [1.28, 14.72, 18.49], [3.93, 14.71, 18.5], [1.25, 8.76, 19.37], [3.96, 8.77, 19.4], [1.26, 11.35, 20.2], [3.99, 11.34, 20.2], [3.94, 13.88, 20.97], [1.25, 13.87, 20.99], [3.97, 16.46, 21.88], [1.31, 16.42, 22.08], [4.14, 6.54, 10.63]]}, "run_times": ["search for forms and paths on the learned potential PET-MAD (167 atoms): 7,067 s on 16 vCPUs (Intel Xeon).", "r²SCAN relaxations of forms, paths and saddles in the DFT code, 24 runs (167 atoms): 15 to 426 s each on one H100.", "force constants on the learned potential PET-MAD, from which DFT's optimiser starts, 19 runs (167 atoms): 52 to 408 s each on 8 vCPUs (AMD EPYC, Intel Xeon).", "search for forms and paths on the learned potential PET-MAD, 14 runs (95 to 167 atoms): 3 to 1,932 s each on 8 vCPUs (AMD EPYC, Intel Xeon).", "r²SCAN single point, with a search for lower electronic states, in the DFT code, 13 runs (167 to 324 atoms): 34 to 56 s each on one H100.", "PBEsol stresses of the perfect crystal, for its lattice, in the DFT code (3 atoms): 6 s on 16 vCPUs (AMD EPYC).", "PBEsol single point, with a search for lower electronic states, in the DFT code, 6 runs (167 atoms): 20 to 29 s each on one H100.", "RPBE stresses of the perfect crystal, for its lattice, in the DFT code (3 atoms): 6 s on 16 vCPUs (AMD EPYC).", "RPBE single point, with a search for lower electronic states, in the DFT code, 6 runs (167 atoms): 20 to 28 s each on one H100.", "r²SCAN single point, with a search for lower electronic states, in the DFT code (168 atoms): 42 s on one H200.", "PBEsol single point, with a search for lower electronic states, in the DFT code (168 atoms): 24 s on one H200.", "RPBE single point, with a search for lower electronic states, in the DFT code (168 atoms): 18 s on one H200.", "r²SCAN relaxations of forms, paths and saddles in the DFT code, 5 runs (95 atoms): 263 to 418 s each on 8 vCPUs (AMD EPYC 9755).", "r²SCAN single point, with a search for lower electronic states, in the DFT code, 9 runs (95 to 96 atoms): 437 to 668 s each on 8 vCPUs (AMD EPYC, AMD EPYC 9755).", "PBEsol single point, with a search for lower electronic states, in the DFT code, 4 runs (95 to 96 atoms): 212 to 260 s each on 8 vCPUs (AMD EPYC, AMD EPYC 9755).", "RPBE single point, with a search for lower electronic states, in the DFT code, 4 runs (95 to 96 atoms): 197 to 306 s each on 8 vCPUs (AMD EPYC, AMD EPYC 9755).", "r²SCAN relaxation (95 atoms): 91 s on 8 vCPUs (AMD EPYC 9755).", "r²SCAN relaxation (323 atoms): 14 s on one H100."]}